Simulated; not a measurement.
{"material": "amorphous Hf₈₂Sc₁₃Mg₅ oxide", "family": "amorphous high-κ oxides", "design": {"base": "Hf", "second": "Sc", "second_percent": 13, "third": "Mg", "third_percent": 5, "fourth": null, "fourth_percent": 0, "nitrogen": 0}, "nominal_atomic_percent": {"Hf": 28.42, "Mg": 1.73, "O": 65.34, "Sc": 4.51}, "method": "The learned potential PET-MAD-S 1.6 cooled 6 melts of about 99 atoms (starting temperature 4100 to 4500 K) at 96 to 290 K/ps, with its pressure corrected to DFT's, to 45% of their starting temperature, and then to 300 K in a few ps. r²SCAN+rVV10 then relaxed each glass's atoms and volume at 0 K. Springs kept the hot anions from pairing. So fast a quench leaves more disorder than a real glass has, and the composition may really crystallise or unmix. VASP then calculated the cells in r²SCAN+rVV10 at one k-point, without spin. A cell counts as relaxed if no force is over 0.15 eV/Å. A learned potential proposes how the ions follow a strain or a field, and directions in which it slides are pinned. That can leave one cell's modulus a fifth too high. The moduli are Voigt's averages, an upper bound. Neighbours are counted within 1.32 times the cation's usual distance to its three nearest anions, and their means are over the cations. The mean bond length averages each kind of bond's median. The formation energy is from the elements' crystals and molecules, whose runs had their own cutoff and k-meshes, with no correction. The electrons' responses are plain r²SCAN's. The spectrum is of independent electrons on a finer mesh, with the empty bands raised by HSE06's shift. Tauc's line is fitted where α is 30,000 to 200,000 per cm, and no gap is given where it ends well below the cells' lowest transitions. The index is at 633 nm, from ε∞ in a finite field, with that spectrum's dispersion.", "check_against_measurements": {"summary": "Against measurements on dense films and bulk glasses of oxides and oxynitrides, this method's mean error, and its root-mean-square error in a change, were: density 1% low and 5% (45 cases); Young's modulus 18% low and 21% (29 cases); index 1% high and 3% (34 cases); dielectric constant κ 3% low and 37% (76 cases); Tauc gap 13% low and 23% (31 cases, and 1 with no value). Over amorphous materials of all sorts, they were 1% high and 2% for 50 bond lengths, and 1% high and 13% for 53 coordination numbers. No formation energy or thermal conductivity was compared.", "properties": {"density": {"bar": "met", "least_change_taken_as_resolved": "12%"}, "Young's modulus": {"bar": "missed, with an error in a change of 21% (23% among films), against a bar of 11% and 64% for predicting no change", "least_change_taken_as_resolved": "26%"}, "refractive index": {"bar": "missed, with an error in a change of 4.1% among films, against a bar of 3.5% and 19% for predicting no change", "least_change_taken_as_resolved": "7%"}, "dielectric constant κ": {"bar": "missed, with an error in a change of 37% (45% among films), against a bar of 15% and 90% for predicting no change", "least_change_taken_as_resolved": "57%"}, "Tauc gap": {"bar": "missed, with an error in a change of 23%, against a bar of 9% and 39% for predicting no change", "least_change_taken_as_resolved": "26%"}, "mean bond length": {"bar": "missed, with an error in a change of 2.7% among films, against a bar of 2% and 22% for predicting no change", "least_change_taken_as_resolved": "4%"}, "mean coordination number": {"bar": "missed, with an error in a change of 13% (15% among films), against a bar of 10% and 69% for predicting no change", "least_change_taken_as_resolved": "17%"}}}, "density_g_per_cm3": {"mean": 8.699, "standard_error": 0.138, "cells": 6}, "youngs_modulus_gpa": {"mean": 152.346, "standard_error": 9.351, "cells": 5}, "refractive_index": {"mean": 2.078, "standard_error": 0.023, "cells": 4}, "static_dielectric_constant": {"mean": 18.912, "standard_error": 1.964, "cells": 4}, "tauc_gap_ev": {"mean": 5.551, "standard_error": 0.033, "cells": 4}, "mean_coordination": {"mean": 6.325, "standard_error": 0.072, "cells": 6}, "mean_bond_length_angstrom": {"mean": 2.104, "standard_error": 0.002, "cells": 6}, "formation_energy_ev_per_atom": {"mean": -3.715, "standard_error": 0.011, "cells": 6}, "reuss_lower_bound_on_youngs_modulus_gpa": 139.025, "neighbours": {"Hf": {"O": {"number": 6.402, "median_distance_angstrom": 2.105}}, "Mg": {"O": {"number": 5.455, "median_distance_angstrom": 2.07}}, "O": {"Hf": {"number": 2.789, "median_distance_angstrom": 2.105}, "Mg": {"number": 0.155, "median_distance_angstrom": 2.07}, "Sc": {"number": 0.415, "median_distance_angstrom": 2.107}}, "Sc": {"O": {"number": 6.192, "median_distance_angstrom": 2.107}}}, "spectrum": {"note": "Near and below the gap it includes the defect states that so fast a quench leaves.", "photon_energy_ev": [4.6, 5.1, 5.6, 6.1, 6.6, 7.1, 7.6, 8.1, 8.6], "epsilon_2": [0.0, 0.0, 0.052, 0.465, 1.628, 3.199, 4.518, 5.283, 5.48]}, "notes_on_the_results": {"remarks": ["3 of the 6 melts showed Bragg peaks at first, and ended amorphous only when cooled again, faster.", "Cell 2 gave no elastic constants. They came out unstable, which this method's noise can cause.", "HSE06's highest filled and lowest empty levels at Γ, which may be a defect's, lie 5.41, 5.39, 5.56, 5.42 eV apart in the cells. It puts the six levels on each side of the gap 1.14 eV further apart, on average, than r²SCAN does.", "Tauc's line is fitted to the cells' mean r²SCAN spectrum of independent electrons, raised by that much, where α is 30,000 to 200,000 cm⁻¹. α first reaches 10,000 cm⁻¹ at 5.70 eV and 100,000 cm⁻¹ at 6.30 eV.", "The cells' own indices are 2.018, 2.122, 2.101, 2.071, and those cells' mean density is 8.632 g/cm³."]}, "run_times": ["melt and quench on the learned potential PET-MAD-S 1.6 (with VASP's single points, to correct its pressure), 6 runs (98 to 101 atoms): 6,081 to 11,548 s each on 4 vCPUs (AMD EPYC, Intel Xeon).", "r²SCAN+rVV10 relaxation in VASP, 6 runs (98 to 101 atoms): 305 to 1,332 s each on 16 vCPUs (AMD EPYC, Intel Xeon).", "r²SCAN response to a field in VASP, 4 runs (98 to 101 atoms): 1,447 to 3,135 s each on 16 vCPUs (AMD EPYC).", "r²SCAN+rVV10 force constants in VASP, 4 runs (98 to 101 atoms): 906 to 1,687 s each on 16 vCPUs (AMD EPYC, Intel Xeon).", "r²SCAN+rVV10 elastic constants in VASP, 5 runs (98 to 101 atoms): 1,322 to 1,988 s each on 16 vCPUs (AMD EPYC, Intel Xeon).", "HSE06 levels in VASP, 4 runs (98 to 101 atoms): 251 to 564 s each on 16 vCPUs (AMD EPYC, Intel Xeon).", "r²SCAN optical spectrum in VASP, 4 runs (98 to 101 atoms): 690 to 1,319 s each on 16 vCPUs (AMD EPYC, Intel Xeon).", "r²SCAN+rVV10 elastic constants in VASP, with no result: 1,731 s on 16 vCPUs (AMD EPYC)."]}